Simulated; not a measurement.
{"formula": "PtSi", "space_group": "Pnma", "property": "relaxed structure and ground state", "method": {"name": "AM05", "program": "VASP 6.6.1", "in_general": "The crystal is relaxed with density functional theory in VASP, a plane-wave PAW code, using AM05, a GGA functional, with spin. DFT starts from a learned potential's guess (PET-MAD or PET-OMat) where that lies near the starting structure, and from the starting structure too where the guess goes far. A few collinear magnetic orders are tried wherever a moment survives, and the relaxation keeps the starting symmetry unless such an order lowers it. All this is at 0 K, for perfectly ordered crystals, without zero-point energy, spin–orbit coupling, a Hubbard U or long-range dispersion forces. VASP gives the energies, forces and stresses, and our own optimiser moves the atoms and the cell, with the stress corrected for the finite cutoff."}, "values": {"volume_Å3_per_atom": 14.78, "density_g_per_cm3": 12.54, "formation_energy_eV_per_atom": -0.751, "band_gap_eV": 0.0, "magnetic_order": "none"}, "structure": {"cell": {"a": 5.571, "b": 3.591, "c": 5.91}, "sites": [["Pt", "4c", 0.0012, 0.25, 0.1914], ["Si", "4c", 0.3232, 0.25, 0.9164]], "relaxed_in": "AM05", "starting_structure": "a measured one from the Crystallography Open Database", "before_relaxation": {"space_group": "Pnma", "cell": {"a": 5.577, "b": 3.587, "c": 5.916}, "sites": [["Pt", "4c", 0.0044, 0.25, 0.1922], ["Si", "4c", 0.323, 0.25, 0.917]]}}, "measured": ["Measured at an unlisted temperature: a = 5.577 Å, b = 3.587 Å and c = 5.916 Å (Graeber et al., Acta Crystallographica B 29, 1991, 1973; COD 2106969). The relaxed volume is 0.1% smaller. In the measured cell, the relaxed fractional coordinates put every atom within 0.02 Å of its measured place."], "notes_on_the_results": {"notes": ["Relaxed PtSi: space group Pnma, 8 atoms in the primitive cell, 14.78 Å³ per atom, 12.54 g/cm³", "Neighbours: Pt has 6 Si at 2.42 to 2.63 Å and 4 Pt (2 at 2.87 and 2 at 2.89 Å). Si has 6 Pt at 2.42 to 2.63 Å and 2 Si at 2.84 Å.", "Formation energy: −0.751 eV per atom, from fcc Pt (space group Fm-3m) and Si (space group Fd-3m).", "Magnetism: no moments. No lower state came from starting with parallel spins.", "Band gap (AM05): none, so it is a metal. Its electrons could fill whole bands, but these overlap the next by at least 1.62 eV. The density of states at the Fermi level, averaged over about 0.1 eV, is 0.24 per eV per atom."]}, "run_times": {"this_calculation": ["VASP, AM05 single point, 4 runs (8 atoms): from 24 s (192 k-points, light settings) to 52 s (400 k-points) on 16 vCPUs, summing to 2.6 min.", "The learned potential PET-OMat, finite-difference Hessian to precondition DFT's relaxation, 2 runs (8 atoms): 8 to 9 s each on 4 vCPUs.", "VASP, AM05 relaxation, 2 runs (8 atoms): 2.1 min (400 k-points, 3 steps) and 2.3 min (160 k-points, 5 steps) on 16 vCPUs (AMD EPYC).", "VASP, AM05 single point with band energies (8 atoms, 400 k-points, bands at 198 k-points): 86 s on 16 vCPUs (AMD EPYC).", "Together these used 2.3 vCPU-hours."]}}